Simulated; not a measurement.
{"formula": "CsCaSbI6", "space_group": "P312", "property": "Bader charges", "method": {"name": "r²SCAN+rVV10, with Bader's analysis of the density", "program": "our DFT code", "known_error": "In our tests on over 100 crystals, our DFT code's and VASP's mean charges of an element differed by 0.01 e in the median, and by about 0.3 e at most, in perchlorates, where our DFT code's match a calculation with all the electrons."}, "notes": ["A Bader charge is not an oxidation state: in a salt it's usually smaller, and in an alloy it also counts how the atoms share the space.", "Our own script averages the atoms' charges, and gives any maximum of the density on a bond between two like atoms of a non-metal or metalloid to those atoms.", "The values leave out spin–orbit coupling.", "The remaining notes are on the crystal's structure and ground state.", "The gap of a halide in r²SCAN+rVV10 is typically 25 to 35% too narrow, by our tests.", "With spin–orbit coupling a gap in r²SCAN+rVV10 is usually too narrow, so it needn't be nearer the real one than the gap without."], "structure": {"cell": {"a": 7.947, "c": 8.115}, "sites": [["Cs", "1a", 0, 0, 0], ["Ca", "1d", "1/3", "2/3", 0.5], ["Sb", "1f", "2/3", "1/3", 0.5], ["I", "6l", 0.3806, 0.008, 0.7215]], "relaxed_in": "r²SCAN+rVV10", "starting_structure": "a calculated one from the Alexandria database"}, "values": {"mean_charges_e": {"Cs": 0.84, "Ca": 1.52, "Sb": 1.1, "I": -0.58}, "mean_basin_volumes_Å3": {"Cs": 41.5, "Ca": 14.6, "Sb": 23.2, "I": 55.5}}, "ground_state": {"method": "r²SCAN+rVV10", "program": "our DFT code", "energy_above_hull_meV_per_atom": 63, "magnetic_order": "none"}, "notes_on_the_results": {"notes": ["The basins leave out 7% of the cell, where the density is under 0.001 electrons per bohr³."]}, "run_times": {"this_property": ["Our DFT code, r²SCAN+rVV10 single point with Bader charges (9 atoms, 5×5×5 k-mesh): 36 s on 4 vCPUs (AMD EPYC)."]}}